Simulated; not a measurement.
{"formula": "CoAl", "space_group": "Pm-3m", "property": "altermagnetism and spin splitting", "method": {"name": "r²SCAN", "program": "dft", "known_error": "Its classing of a given order agreed with a second analysis for all 137 antiferromagnets in our tests, so it is as sure as the calculated order and structure."}, "notes": ["The remaining notes are on the crystal's structure and ground state.", "r²SCAN can give a metal moments that are too large, or that the real one lacks, and can choose the wrong order."], "caution": "The crystal's structure or ground state is in some doubt; see the notes after the results.", "structure": {"cell": {"a": 2.834}, "sites": [["Co", "1a", 0, 0, 0], ["Al", "1b", 0.5, 0.5, 0.5]], "relaxed_in": "r²SCAN", "starting_structure": "a calculated one from the Materials Project"}, "values": {"is_altermagnet": false, "largest_spin_moment_within_a_sphere_μB": 0.59}, "ground_state": {"method": "r²SCAN", "program": "dft", "energy_above_hull_meV_per_atom": 0, "magnetic_order": "antiferromagnetic"}, "notes_on_the_results": {"notes": ["In the calculated order, spins are opposed in 2/3 of the Co–Co pairs at 2.83 Å and in 2/3 at 4.01 Å. The real crystal's pattern can be another.", "It isn't an altermagnet, since a translation takes one spin's atoms to the other's, which makes the two spins' bands the same at every k-point. None of the orders that were searched is one.", "The remaining notes are on the crystal's structure and ground state.", "In its magnetic order, a distortion strains the crystal by up to 1.7%, which is averaged out in the structure that is given."]}}